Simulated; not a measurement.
{"formula": "Y2PSe", "space_group": "I4_1/amd", "property": "Bader charges", "method": {"name": "r²SCAN, with Bader's analysis of the density", "program": "our DFT code", "known_error": "In our tests on over 100 crystals, our DFT code's and VASP's mean charges of an element differed by 0.01 e in the median, and by about 0.3 e at most, in perchlorates, where our DFT code's match a calculation with all the electrons."}, "notes": ["A Bader charge is not an oxidation state: in a salt it's usually smaller, and in an alloy it also counts how the atoms share the space.", "Our own script averages the atoms' charges, and gives any maximum of the density on a bond between two like atoms of a non-metal or metalloid to those atoms.", "Electrons between the atoms, as in an electride, count as an atom's unless the density has a maximum there."], "values": {"mean_charges_e": {"Y": 1.79, "P": -2.03, "Se": -1.54}, "mean_basin_volumes_Å3": {"Y": 15.5, "P": 31.4, "Se": 31.1}}, "structure": {"origin_choice": 2, "cell": {"a": 5.708, "c": 11.479}, "sites": [["Y", "8e", 0, 0.25, 0.1149], ["P", "4a", 0, 0.75, 0.125], ["Se", "4b", 0, 0.25, 0.375]], "relaxed_in": "r²SCAN", "starting_structure": "a calculated one, made by putting other elements into a structure from the Materials Project or the Crystallography Open Database and relaxing it with the learned potential PET-OMat"}, "ground_state": {"method": "r²SCAN", "program": "our DFT code", "energy_above_hull_meV_per_atom": 18, "magnetic_order": "none"}, "notes_on_the_results": {"notes": ["The remaining notes are on the crystal's structure and ground state.", "The crystal lies 18 meV per atom above another structure of this formula, one built by analogy with a form of Y₂PS, in space group R-3m."]}, "run_times": {"this_property": ["Our DFT code, r²SCAN single point with Bader charges (8 atoms, 432 k-points): 21 s on 4 vCPUs (Intel Xeon)."]}}